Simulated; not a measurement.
{"formula": "CsLiBeBr4", "space_group": "P2_1/m", "property": "orbital make-up of the electronic states", "method": {"name": "r²SCAN+rVV10, with Löwdin's projections of the states", "program": "our DFT code", "known_error": "In our tests on 61 crystals, our DFT code and VASP agreed within 0.05 eV on a centre and 1 point on a share nine times in ten, but another choice of orbitals often changes a share by 10 to 60% of itself, and typically moves a centre by 0.1 eV, or by 0.3 for an early metal's d and 0.7 for a metal's p."}, "notes": ["Our DFT code projects the states on free atoms' orbitals, made orthogonal by Löwdin's method, and our own script averages over energy, so counts and shares are approximate.", "A shell's centre is the mean energy of the middle 80% of its filled states, over all its element's atoms, and its marks are the means around their 10% and 90% points. Its count includes its share of the bonds, so a formally empty shell has one too.", "Energies are from the valence-band top, and states are counted down to −17 eV. A shell may have gaps between its marks, so its centre is a mean and needn't be a level. Weight in a distant band can pull a mark far out, and the centre too.", "The shares of the highest filled and the lowest empty state are means over any states that are degenerate with them. Those within 0.3 eV can differ, since a flatter band nearby can outweigh that state.", "The empty d shell of Cs isn't projected on, so the other atoms' shares take in part of that weight.", "These states are calculated without spin–orbit coupling, which would split Br 4p and Cs 5p.", "The remaining notes are on the crystal's structure and ground state.", "The gap of a halide in r²SCAN+rVV10 is typically 25 to 35% too narrow, by our tests."], "caution": "Some of these results are doubtful; see the notes after them.", "values": {"filled_shells": {"Cs 5p": {"electrons_per_atom": 6.0, "centre_eV": -7.08, "lower_mark_eV": -7.2, "upper_mark_eV": -6.9}, "Br 4p": {"electrons_per_atom": 5.5, "centre_eV": -1.82, "lower_mark_eV": -3.6, "upper_mark_eV": -0.8}}, "shares_within_0.3_eV_of_the_valence_band_top_percent": {"Br 4p": 99, "the rest": 1}, "shares_within_0.3_eV_of_the_conduction_band_bottom_percent": {"Br 4p": 3, "the rest": 97}, "shares_of_the_highest_filled_state_percent": {"Br 4p": 100}, "shares_of_the_lowest_empty_state_percent": {"Br 4p": 1, "the rest": 99}}, "structure": {"cell": {"a": 5.961, "b": 7.324, "c": 9.533, "beta": 106.8}, "sites": [["Cs", "2e", 0.2269, 0.25, 0.3862], ["Li", "2e", 0.6197, 0.25, 0.9949], ["Be", "2e", 0.13, 0.25, 0.7952], ["Br", "2e", 0.0439, 0.25, 0.9993], ["Br", "2e", 0.8286, 0.25, 0.6044], ["Br", "4f", 0.3584, 0.0103, 0.7913]], "relaxed_in": "r²SCAN+rVV10", "starting_structure": "a calculated one from the Alexandria database"}, "ground_state": {"method": "r²SCAN+rVV10", "program": "our DFT code", "energy_above_hull_meV_per_atom": 18, "magnetic_order": "none"}, "notes_on_the_results": {"notes": ["The highest energy at which Cs 5p holds most of the states is −6.98 eV, and the next band begins 2.50 eV above that.", "The rest of the states lies in shells that aren't named, such as most elements' outer s, or in no orbital, as between the atoms. At the conduction-band bottom it is so large that the named shells are a poor description. Most metals' empty p shells aren't projected on, so their neighbours' counts and shares take in part of that weight."]}, "run_times": {"this_property": ["Our DFT code, r²SCAN+rVV10 single point with density of states (14 atoms, 60 k-points, 480-point k-mesh for the density of states): 27 s on 16 vCPUs (Intel Xeon)."]}}